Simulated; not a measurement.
{"formula": "Zr6C3O2N", "space_group": "C2/m", "property": "orbital make-up of the electronic states", "method": {"name": "r²SCAN, with Löwdin's projections of the states", "program": "our DFT code", "known_error": "In our tests on 61 crystals, our DFT code and VASP agreed within 0.05 eV on a centre and 1 point on a share nine times in ten, but another choice of orbitals often changes a share by 10 to 60% of itself, and typically moves a centre by 0.1 eV, or by 0.3 for an early metal's d and 0.7 for a metal's p."}, "notes": ["Our DFT code projects the states on free atoms' orbitals, made orthogonal by Löwdin's method, and our own script averages over energy, so counts and shares are approximate.", "A shell's centre is the mean energy of the middle 80% of its filled states, over all its element's atoms, and its marks are the means around their 10% and 90% points. Its count includes its share of the bonds, so a formally empty shell has one too.", "What a shell has below the lowest energy that is counted, as in the 2s bands of N, O and F, is left out, so its count can be short.", "Energies are from the Fermi level, and states are counted down to −12 eV. A shell may have gaps between its marks, so its centre is a mean and needn't be a level. Weight in a distant band can pull a mark far out, and the centre too.", "Densities of states are of both spins, and are converged to about 5%, except beside narrow peaks and in dips. Those at the Fermi level are averaged over about 0.1 eV, so beside a steep edge they take in its tail.", "The rest of the states lies in shells that aren't named, such as most elements' outer s, or in no orbital, as between the atoms. Most metals' empty p shells aren't projected on, so their neighbours' counts and shares take in part of that weight."], "values": {"filled_shells": {"Zr 4d": {"electrons_per_atom": 2.7, "centre_eV": -3.94, "lower_mark_eV": -8.7, "upper_mark_eV": -0.7}, "C 2p": {"electrons_per_atom": 3.3, "centre_eV": -3.68, "lower_mark_eV": -5.0, "upper_mark_eV": -2.7}, "O 2p": {"electrons_per_atom": 5.0, "centre_eV": -6.57, "lower_mark_eV": -7.2, "upper_mark_eV": -4.4}, "N 2p": {"electrons_per_atom": 4.2, "centre_eV": -4.94, "lower_mark_eV": -5.8, "upper_mark_eV": -3.1}}, "states_at_the_fermi_level_per_eV_per_atom": 0.26, "mean_states_per_eV_per_atom_in_ranges_from_the_fermi_level": {"−1.5 to 0 eV": 0.22, "−0.3 to 0 eV": 0.25, "0 to 0.3 eV": 0.25, "0 to 1.5 eV": 0.33}, "shares_at_the_fermi_level_percent": {"Zr 4d": 82, "C 2p": 6, "O 2p": 5, "N 2p": 3, "the rest": 3}, "states_at_the_fermi_level_per_eV_per_atom_of_its_element": {"Zr 4d": 0.43, "C 2p": 0.066, "O 2p": 0.083, "N 2p": 0.093}}, "structure": {"cell": {"a": 5.687, "b": 9.864, "c": 5.727, "beta": 109.37}, "sites": [["Zr", "4i", 0.2634, 0, 0.7599], ["Zr", "8j", 0.2497, 0.1619, 0.2346], ["C", "2a", 0, 0, 0], ["C", "4g", 0, 0.3331, 0], ["O", "4h", 0, 0.1666, 0.5], ["N", "2d", 0, 0.5, 0.5]], "relaxed_in": "r²SCAN", "starting_structure": "a calculated one from the Alexandria database"}, "ground_state": {"method": "r²SCAN", "program": "our DFT code", "energy_above_hull_meV_per_atom": 14, "magnetic_order": "none"}, "notes_on_the_results": {"notes": ["Within 1.5 eV of the Fermi level the density of states, per eV and atom and averaged over about 0.1 eV, is highest (0.42) at +1.00 eV. Within 1.5 eV of the Fermi level it is lowest (0.14) at the lower end of that range."]}, "run_times": {"this_property": ["Our DFT code, r²SCAN single point with density of states (12 atoms, 448 k-points, 2,352-point k-mesh for the density of states): 41 s on 16 vCPUs (AMD EPYC)."]}}